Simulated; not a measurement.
{"formula": "YTi2Pt2", "space_group": "I4/mmm", "property": "electric field gradients and quadrupole couplings", "method": {"name": "r²SCAN", "program": "dft", "known_error": "These runs use's own PAW data, which differ from the ground state's."}, "notes": ["The gradients are for atoms at rest. Vzz is the tensor's principal value of largest size. A coupling is the size of eQVzz/h, for the isotope's tabulated quadrupole moment Q (Stone, IAEA, INDC(NDS)-0833, 2021).", "Spin–orbit coupling is left out, which can move the gradients at and beside Pt. In our tests it moved some heavy elements' by next to nothing, and Bi's in Bi₂Se₃ by over half.", "We haven't compared a gradient at Pt with measurement, so the known error doesn't cover it."], "caution": "Some of these results are doubtful; see the notes after them.", "structure": {"cell": {"a": 4.328, "c": 10.568}, "sites": [["Y", "2a", 0, 0, 0], ["Ti", "4d", 0, 0.5, 0.25], ["Pt", "4e", 0, 0, 0.3761]], "relaxed_in": "r²SCAN", "starting_structure": "a calculated one from the Alexandria database"}, "values": {"sites": {"Y": {"Vzz_1e21_V_per_m2": 3.93, "asymmetry": 0.0}, "Ti": {"Vzz_1e21_V_per_m2": 1.71, "asymmetry": 0.0, "isotope": "49Ti", "quadrupole_coupling_size_MHz": 10.2, "highest_NQR_line_MHz": 2.19}, "Pt": {"Vzz_1e21_V_per_m2": -12.5, "asymmetry": 0.0, "Vzz_axis": "along c (towards a neighbouring Pt)"}}}, "ground_state": {"method": "r²SCAN", "program": "dft", "energy_above_hull_meV_per_atom": 53, "magnetic_order": "none"}, "notes_on_the_results": {"notes": ["By Löwdin's projections in the DFT code, Pt's d orbitals hold 8.84 electrons, and dxy + dx²−y² − (dxz + dyz)/2 − dz² is +0.01, with z along the axis of Vzz. These counts move charge from anions to cations, so they compare only between sites with like neighbours, and to about 0.03 electron. A positive imbalance makes Vzz more positive, but uneven p orbitals, which aren't counted, often outweigh it.", "The gradient at Pt is what is left of large parts that cancel.", "At Y and Ti, a coarser mesh of k-points may change the gradient by up to a quarter, or by 0.04 × 10²¹ V/m² where it is small."]}, "run_times": {"this_property": ["r²SCAN single point with electric field gradients (5 atoms, 4,000 k-points): 37 s on 4 vCPUs (Intel Xeon).", "r²SCAN single point with electric field gradients on a coarser k-mesh as a check (5 atoms, 1,944 k-points): 15 s on 4 vCPUs (Intel Xeon).", "r²SCAN single point (5 atoms, 864 k-points): 10 s on 4 vCPUs (AMD EPYC).", "Together these used 4.1 vCPU-minutes."]}}